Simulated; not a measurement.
{"material": "amorphous SiO₂/largely crystalline HfO₂ with an oxide layer of 75% Sn and 25% Nb", "family": "dipole layers between amorphous silica and largely crystalline hafnia", "design": {"dopant": "Sn", "codopant": "Nb", "share": 25}, "added_cations_1e14_per_cm2": {"Nb": 1.81, "Sn": 5.44}, "method": "Learned potentials made this structure. NEP89 quenched the two films, and PET-MAD relaxed them, and then, with every mass set to 25 u, melted the middle of the stack at 5000 K, held it at 3200 K for 4.5 ps, cooled it to 1400 K in 9 ps and then to 100 K, and relaxed it. r²SCAN at 500 eV (PAW, Γ point, dipole correction) then relaxed it for up to 12 steps, towards 0.12 eV/Å. Atoms tagged 0 stayed where the potentials put them, and those tagged 2 moved as one body. The undoped stacks' and crystalline oxides' values were calculated beforehand in the DFT code, with the same PAW files. A threshold shift is the vacuum step of a blank, which is the same stack with a layer of HfO₂, less this stack's.", "check_against_measurements": "This method missed its check: for six elements, differences between mean shifts were 0.32 V off, where 0.25 was allowed and predicting no change gives 0.44. That supports a large change's direction, and not its size. The other quantities are unchecked. No measured shift was compared for Nb. No measured shift was compared for Sn.", "limits": "There is no silicon channel, gate metal or fixed charge, and the layer was put at the interface by hand. The potentials have no explicit long-range electrostatics. PET-MAD's energies favour large dipoles more than r²SCAN's do, so it probably exaggerates differences between layers. The slab's free faces can set its gap. The melt's height is fixed by an assumed volume for each oxide, which the added thickness mostly repeats.", "note": "This is one small glass. Its step scatters from glass to glass by 0.6 to 1.2 V, depending on the layer, so only the mean of many is a prediction. A state's shares are as the DFT code divides it among the atoms, and another division would give other shares.", "zero_of_the_shifts": "The blank only adds HfO₂ to HfO₂, which should shift nothing, yet its vacuum step lies 0.26 ± 0.05 V from that of the stack with no layer, for an unknown cause. So the zero of these shifts is unsure by about that much, and those from the blank were mostly more negative than the measured ones. This layer's mean shift is negative from the blank and positive from the stack with no layer, so the calculation doesn't show which way it moves a threshold.", "threshold_shift_of_all_cells_V": {"mean": -0.129, "standard_error": 0.076, "cells": 112, "mean_from_the_stack_with_no_layer": 0.129}, "r2SCAN": {"vacuum_step_hafnia_less_silica_eV": -0.931, "slab_gap_eV": 3.347, "highest_filled_state_shares": {"Si": 0.0, "O": 0.95, "Hf": 0.05, "Nb": 0.0, "Sn": 0.0}, "lowest_empty_state_shares": {"Si": 0.02, "O": 0.49, "Hf": 0.05, "Nb": 0.22, "Sn": 0.23}, "threshold_shift_V": -0.674, "largest_force_left_eV_per_angstrom": 0.063, "dopants": {"Nb": {"effective_coordination_number": 5.06, "oxygen_bond_angstrom": 1.943, "share_of_its_oxygens_on_Si": 0.09, "share_of_its_oxygens_on_Hf": 0.73}, "Sn": {"effective_coordination_number": 4.91, "oxygen_bond_angstrom": 2.019, "share_of_its_oxygens_on_Si": 0.38, "share_of_its_oxygens_on_Hf": 0.46}}, "Si_O_Si_bridges": 42, "oxygens_on_one_Si": 12, "O_O_bonds": 0}, "structure_from_the_learned_potentials": {"cell_angstrom": [10.5, 10.5, 29.0], "elements": "Si Si O O Si O O Si O Si Si Si O O O O Si Si O O O O Si O O O O O Si O Si O O O O O Si O Si O Si O O O O O O O O O Si O Si Si Si Si O Si O O O O O Si Si O O O O O O Si O Hf O Hf O O O O O O O O O Hf O Hf Hf O O O O O O Hf Hf O Hf Hf O O O O O O Hf Hf O Hf Hf Hf O O Hf O Hf O O Hf O Hf O O Hf Hf O Hf O O O O O O Hf O O O O Hf O Hf O O O O Nb O Sn O O O Sn O O O O O Sn O Sn O Nb O O Sn Sn O O", "tags": "0110000100011010001011010101101001010110101110000001011100011110110101012221211111212112122112121111211222211121222122222222121122211122112211111111111111111111111111111", "positions_angstrom": [[4.136, 7.156, 6.333], [7.071, 2.179, 12.784], [7.64, 2.424, 11.246], [8.192, 3.64, 8.651], [0.783, 10.255, 5.985], [3.46, 0.611, 9.017], [5.888, 6.121, 8.552], [2.747, 6.557, 10.682], [10.328, 5.417, 7.93], [1.398, 2.364, 6.478], [1.23, 7.497, 5.904], [5.47, 6.937, 14.516], [5.208, 4.364, 10.984], [1.045, 3.868, 6.054], [3.311, 2.535, 10.516], [9.166, 0.664, 8.85], [3.33, 0.616, 7.41], [4.938, 7.411, 8.948], [10.242, 8.834, 14.748], [4.761, 0.127, 6.87], [1.398, 5.542, 14.708], [0.126, 0.086, 12.988], [5.347, 4.935, 7.529], [2.73, 0.249, 11.728], [4.253, 4.158, 8.439], [8.993, 8.775, 12.111], [7.31, 9.97, 7.086], [1.474, 6.762, 9.751], [10.073, 7.918, 11.222], [4.71, 5.647, 6.214], [8.503, 3.435, 10.28], [0.608, 2.029, 7.859], [0.932, 1.259, 5.349], [1.091, 0.865, 10.055], [3.703, 7.352, 7.892], [3.624, 4.101, 13.126], [5.804, 9.42, 7.154], [2.767, 4.92, 10.497], [9.422, 5.179, 12.494], [8.168, 1.87, 6.704], [10.431, 1.594, 9.247], [9.794, 10.191, 6.581], [6.223, 0.791, 12.739], [6.148, 3.445, 13.207], [0.947, 8.796, 11.312], [0.265, 6.257, 5.461], [1.03, 7.616, 7.533], [5.348, 8.243, 6.086], [2.071, 10.156, 7.003], [5.714, 8.797, 8.658], [7.937, 3.423, 7.078], [9.995, 2.816, 10.175], [8.584, 0.428, 7.328], [2.669, 1.069, 10.338], [3.96, 3.93, 10.04], [1.525, 9.869, 12.401], [6.418, 3.913, 6.901], [10.377, 4.962, 6.367], [2.784, 7.264, 5.476], [4.166, 7.283, 10.357], [8.007, 9.675, 14.362], [8.56, 4.812, 11.135], [5.519, 6.01, 13.165], [0.256, 6.779, 8.698], [5.118, 4.521, 12.635], [8.577, 5.347, 13.83], [2.973, 2.084, 6.78], [9.658, 7.555, 9.653], [0.846, 8.879, 5.134], [10.217, 6.55, 12.073], [8.918, 4.305, 6.123], [9.403, 9.566, 13.485], [3.682, 0.325, 23.802], [10.302, 7.323, 22.339], [6.168, 2.073, 22.039], [6.06, 0.134, 18.215], [6.166, 5.572, 22.046], [4.858, 0.359, 20.18], [6.486, 0.498, 16.202], [7.54, 7.354, 19.979], [4.9, 5.618, 18.195], [4.824, 3.813, 20.216], [0.917, 9.071, 22.046], [2.947, 3.644, 15.832], [0.915, 5.574, 22.052], [8.737, 9.062, 19.721], [7.148, 2.051, 18.104], [2.389, 2.074, 23.431], [3.453, 9.192, 19.704], [8.931, 3.822, 23.807], [8.892, 2.078, 21.843], [9.226, 0.48, 16.503], [7.502, 0.216, 19.765], [3.644, 2.08, 21.847], [4.553, 3.036, 17.878], [10.302, 3.823, 22.336], [3.561, 2.087, 19.619], [6.715, 3.876, 16.337], [0.718, 3.786, 18.623], [8.705, 5.6, 19.733], [6.167, 9.072, 22.043], [9.293, 3.783, 16.318], [7.495, 3.868, 19.724], [3.643, 9.071, 21.85], [3.68, 3.822, 23.805], [8.889, 5.572, 21.85], [2.388, 5.572, 23.435], [0.852, 0.393, 18.454], [4.846, 7.251, 20.214], [8.537, 2.034, 19.756], [2.388, 9.071, 23.434], [8.173, 2.108, 16.066], [8.931, 0.325, 23.797], [8.929, 7.323, 23.809], [7.637, 9.071, 23.431], [10.083, 7.401, 20.155], [10.305, 0.323, 22.33], [6.49, 3.822, 23.856], [3.64, 5.572, 21.849], [7.639, 2.074, 23.427], [3.679, 7.322, 23.804], [5.055, 0.323, 22.332], [6.492, 0.325, 23.857], [1.24, 3.821, 23.863], [3.508, 5.474, 19.734], [7.637, 5.571, 23.434], [7.392, 8.926, 17.879], [6.099, 7.262, 18.571], [1.242, 0.324, 23.857], [1.239, 7.325, 23.866], [6.489, 7.323, 23.859], [10.045, 9.048, 18.08], [4.898, 8.868, 18.254], [10.011, 2.114, 18.411], [5.051, 3.822, 22.331], [8.891, 9.069, 21.848], [7.426, 5.685, 18.033], [2.354, 7.182, 19.79], [0.917, 2.075, 22.043], [5.052, 7.321, 22.333], [1.941, 9.149, 18.403], [0.89, 7.328, 18.409], [4.132, 6.39, 15.329], [2.129, 5.367, 17.897], [0.166, 4.095, 12.593], [8.081, 2.062, 14.067], [2.675, 5.468, 16.01], [10.212, 5.554, 18.406], [3.298, 1.721, 16.394], [4.097, 0.711, 17.94], [2.242, 3.817, 19.949], [10.029, 0.239, 20.153], [8.266, 5.469, 15.838], [6.687, 6.741, 15.562], [2.499, 6.697, 12.256], [4.043, 0.81, 14.832], [1.648, 0.322, 16.358], [9.976, 3.834, 20.25], [1.64, 9.098, 15.42], [9.244, 7.095, 16.468], [5.774, 10.387, 14.424], [2.311, 9.157, 13.624], [6.175, 3.945, 18.134], [1.805, 7.457, 16.476], [5.259, 8.508, 14.215], [1.885, 4.936, 12.872], [8.766, 9.026, 16.305], [2.246, 0.507, 19.962], [1.996, 2.197, 18.005]]}, "structure_after_r2SCAN": {"cell_angstrom": [10.5, 10.5, 29.0], "elements": "Si Si O O Si O O Si O Si Si Si O O O O Si Si O O O O Si O O O O O Si O Si O O O O O Si O Si O Si O O O O O O O O O Si O Si Si Si Si O Si O O O O O Si Si O O O O O O Si O Hf O Hf O O O O O O O O O Hf O Hf Hf O O O O O O Hf Hf O Hf Hf O O O O O O Hf Hf O Hf Hf Hf O O Hf O Hf O O Hf O Hf O O Hf Hf O Hf O O O O O O Hf O O O O Hf O Hf O O O O Nb O Sn O O O Sn O O O O O Sn O Sn O Nb O O Sn Sn O O", "tags": "0110000100011010001011010101101001010110101110000001011100011110110101012221211111212112122112121111211222211121222122222222121122211122112211111111111111111111111111111", "positions_angstrom": [[4.136, 7.156, 6.333], [7.233, 1.975, 12.68], [7.727, 2.316, 11.144], [8.192, 3.64, 8.651], [0.783, 10.255, 5.985], [3.46, 0.611, 9.017], [5.888, 6.121, 8.552], [2.751, 6.568, 10.702], [10.328, 5.417, 7.93], [1.398, 2.364, 6.478], [1.23, 7.497, 5.904], [5.761, 6.699, 14.467], [5.324, 4.215, 10.928], [1.045, 3.868, 6.054], [3.258, 2.55, 10.496], [9.166, 0.664, 8.85], [3.33, 0.616, 7.41], [4.938, 7.411, 8.948], [10.499, 8.629, 14.574], [4.761, 0.127, 6.87], [1.583, 5.169, 14.655], [0.324, 0.02, 12.975], [5.347, 4.935, 7.529], [2.826, 0.235, 11.683], [4.253, 4.158, 8.439], [9.122, 8.844, 12.003], [7.31, 9.97, 7.086], [1.478, 6.658, 9.743], [10.157, 7.912, 11.17], [4.71, 5.647, 6.214], [8.549, 3.401, 10.244], [0.608, 2.029, 7.859], [0.932, 1.259, 5.349], [1.094, 0.823, 10.055], [3.703, 7.352, 7.892], [3.798, 4.042, 13.099], [5.804, 9.42, 7.154], [2.879, 4.924, 10.557], [9.53, 5.122, 12.406], [8.168, 1.87, 6.704], [10.448, 1.57, 9.241], [9.794, 10.191, 6.581], [6.458, 0.55, 12.608], [6.251, 3.181, 13.142], [1.081, 8.728, 11.248], [0.265, 6.257, 5.461], [1.03, 7.616, 7.533], [5.348, 8.243, 6.086], [2.071, 10.156, 7.003], [5.714, 8.797, 8.658], [7.937, 3.423, 7.078], [10.055, 2.829, 10.127], [8.584, 0.428, 7.328], [2.668, 1.066, 10.324], [4.012, 3.896, 10.034], [1.685, 9.788, 12.35], [6.418, 3.913, 6.901], [10.377, 4.962, 6.367], [2.784, 7.264, 5.476], [4.154, 7.311, 10.356], [8.221, 9.456, 14.309], [8.589, 4.765, 11.108], [5.841, 5.791, 13.104], [0.256, 6.779, 8.698], [5.311, 4.342, 12.584], [8.73, 5.164, 13.774], [2.973, 2.084, 6.78], [9.684, 7.589, 9.62], [0.846, 8.879, 5.134], [10.219, 6.55, 12.026], [8.918, 4.305, 6.123], [9.608, 9.481, 13.424], [4.102, 0.025, 23.599], [10.722, 7.023, 22.135], [6.588, 1.773, 21.835], [6.406, -0.144, 18.051], [6.586, 5.272, 21.842], [5.271, 0.077, 19.977], [6.725, 0.344, 16.061], [7.936, 7.056, 19.738], [5.283, 5.278, 17.996], [5.245, 3.512, 19.992], [1.337, 8.771, 21.843], [3.284, 3.323, 15.712], [1.334, 5.274, 21.848], [9.106, 8.771, 19.544], [7.538, 1.756, 17.96], [2.809, 1.774, 23.227], [3.836, 8.908, 19.485], [9.351, 3.522, 23.604], [9.311, 1.778, 21.64], [9.505, 0.216, 16.311], [7.89, -0.084, 19.59], [4.064, 1.78, 21.643], [4.938, 2.62, 17.71], [10.722, 3.523, 22.132], [3.929, 1.775, 19.451], [7.014, 3.574, 16.204], [1.103, 3.489, 18.438], [9.102, 5.304, 19.546], [6.587, 8.772, 21.84], [9.601, 3.515, 16.17], [7.888, 3.57, 19.566], [4.063, 8.771, 21.646], [4.1, 3.522, 23.602], [9.309, 5.272, 21.647], [2.808, 5.272, 23.232], [1.238, 0.099, 18.303], [5.267, 6.92, 19.994], [8.936, 1.724, 19.57], [2.808, 8.771, 23.23], [8.479, 1.86, 15.916], [9.351, 0.025, 23.594], [9.349, 7.023, 23.605], [8.057, 8.771, 23.228], [10.481, 7.108, 19.956], [10.725, 0.023, 22.127], [6.909, 3.522, 23.653], [4.059, 5.272, 21.645], [8.059, 1.774, 23.224], [4.099, 7.022, 23.6], [5.475, 0.023, 22.129], [6.912, 0.025, 23.653], [1.659, 3.521, 23.659], [3.904, 5.192, 19.544], [8.057, 5.271, 23.23], [7.73, 8.672, 17.698], [6.476, 6.95, 18.323], [1.662, 0.024, 23.653], [1.659, 7.025, 23.663], [6.909, 7.023, 23.656], [10.406, 8.774, 17.889], [5.274, 8.55, 18.05], [10.395, 1.819, 18.214], [5.471, 3.522, 22.128], [9.311, 8.769, 21.645], [7.822, 5.343, 17.859], [2.761, 6.898, 19.587], [1.337, 1.775, 21.84], [5.472, 7.021, 22.129], [2.31, 8.851, 18.212], [1.268, 7.037, 18.231], [4.398, 6.142, 15.204], [2.51, 5.097, 17.724], [0.294, 4.067, 12.395], [8.305, 1.853, 13.903], [2.978, 5.136, 15.839], [10.593, 5.258, 18.205], [3.662, 1.41, 16.27], [4.379, 0.305, 17.797], [2.645, 3.533, 19.758], [10.415, -0.055, 19.964], [8.548, 5.204, 15.776], [6.918, 6.494, 15.59], [2.489, 6.645, 12.277], [4.312, 0.504, 14.678], [1.945, 0.052, 16.207], [10.381, 3.538, 20.05], [1.922, 8.833, 15.271], [9.559, 6.836, 16.305], [6.069, 10.142, 14.301], [2.552, 9.038, 13.479], [6.53, 3.615, 18.028], [2.086, 7.172, 16.272], [5.552, 8.261, 14.148], [2.038, 4.794, 12.759], [9.097, 8.754, 16.172], [2.627, 0.19, 19.817], [2.372, 1.886, 17.866]]}, "run_times": ["melt and quench of 2 cells with the learned potential PET-MAD, 64 runs (169 atoms): 3,264 to 5,570 s each on 4 vCPUs (AMD EPYC, Intel Xeon).", "r²SCAN relaxation, 126 runs (169 atoms): 157 to 1,310 s each on 16 vCPUs (AMD EPYC, Intel Xeon).", "HSE06 single point, 3 runs (169 atoms): 434 to 859 s each on 16 vCPUs (AMD EPYC, Intel Xeon)."]}